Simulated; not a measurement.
{"formula": "LaPt2GaSi", "space_group": "P4/nmm", "property": "optical response and colour of a metal", "method": {"name": "r²SCAN", "program": "dft", "known_error": "In our tests on 21 metals, its reflectance near 633 nm missed the measured one by 4 percentage points in the median, but by 19 to 28 in copper, TiN and AuAl₂, and in an earlier test by 38 in VN."}, "notes": ["The spectrum is that of independent particles, without local fields or spin–orbit coupling. The free electrons' damping isn't calculated, but taken as 0.1 eV. The transitions between bands are smeared by 0.1 eV, and their lifetimes, which would smooth peaks and dips, are left out.", "A reflectance is a flat surface's at normal incidence, and the colour is that of its mirror reflection in daylight. They and ε are means over polarisations. The film is free-standing and has that mean ε, and the sunlight is AM1.5G. The sphere is far smaller than the wavelength, and a value for a range is a mean over photon energy.", "r²SCAN misplaces the f levels of La, so the transitions from or to them are unreliable.", "The lowest plasmon is taken as the first energy at which ε₁ rises through zero with an ε₂ under 2, or under 5 if that zero is sharp. The strongest peak of energy loss can lie far higher. Over 8 eV ε₁ often grazes zero, so the plasmon can be many eV wide, and another zero could have counted. Its energy hasn't been tested against measurement."], "structure": {"origin_choice": 2, "cell": {"a": 4.305, "c": 10.169}, "sites": [["La", "2c", 0.25, 0.25, 0.252], ["Pt", "2a", 0.75, 0.25, 0], ["Pt", "2c", 0.25, 0.25, 0.641], ["Ga", "2b", 0.75, 0.25, 0.5], ["Si", "2c", 0.25, 0.25, 0.876]], "relaxed_in": "r²SCAN", "starting_structure": "a calculated one from the Open Quantum Materials Database"}, "values": {"unscreened_plasma_energy_of_free_electrons_eV": 4.66, "least_unscreened_plasma_energy_over_polarisations_eV": 2.77, "polarisation_of_plasmon_and_onset": "across c", "lowest_plasmon_eV": 14.55, "interband_onset_eV": null, "reflectance_percent": {"450 nm": 42, "550 nm": 46, "633 nm": 53, "650 nm": 54}, "permittivity_at_633_nm": {"ε1": -3.2, "ε2": 12}, "interband_ε2": {"0.5 eV": 77, "0.75 eV": 55, "1 eV": 31, "1.25 eV": 20, "1.5 eV": 14, "2 eV": 12, "3 eV": 8.9, "5 eV": 8.5}, "plasmonic_quality_−ε1/ε2_at_633_nm": 0.26, "colour_CIELAB": {"L*": 75, "a*": 3, "b*": 6, "C*": 7}, "sunlight_absorbed_by_an_opaque_piece_percent": 40, "daylight_through_a_10_nm_film_percent": 37, "width_of_hyperbolic_range_eV": 0.0, "absorption_of_a_small_sphere_in_water_um2_per_um3": {"400 to 700 nm": 23, "700 to 1350 nm": 6.7}, "mean_interband_ε2_from_800_to_2500_nm": 36}, "ground_state": {"method": "r²SCAN", "program": "dft", "energy_above_hull_meV_per_atom": 0, "magnetic_order": "none"}, "notes_on_the_results": {"notes": ["The free electrons' plasma energy is 4.66 eV (5.4 across c and 2.8 along c). The plasmon is given for light polarised across c, where the crystal conducts best. That polarisation's ε₁ first rises through zero at 2.24 eV, but with an ε₂ of 11 that is too damped to count as a plasmon. The lowest zero that is sharp, or has little loss, is the plasmon at 14.55 eV.", "Up to 8 eV, the mean ε₂ of the transitions between bands has a local peak of 9.6 at 4.4 eV. For light polarised across c, the ε₂ of the transitions between bands is already over 1 at 0.3 eV, the lowest energy that is looked at, so no onset is given. A clear window, in which it stays under 1 just above the plasmon, is looked for only where the plasmon lies under 5 eV.", "At 633 nm, by axis, ε is −0.92 + 13i across c and −7.6 + 10i along c. Depending on the polarisation, it reflects 48% across c and 62% along c, a contrast of 14 points.", "The absorption of a small sphere of it in water has no strong, clear peak between 0.5 and 5 eV, but rises to 50 μm² per μm³ by 5 eV. The sphere's plasmon needs ε₁ near −3.5 and a small ε₂.", "From 5.76 eV to 6.72 eV, ε₁ is negative for one polarisation and positive for another, and that is the widest of several such stretches. But to count as hyperbolic it has to be larger in size than ε₂ in both, and no such range is 0.05 eV wide. Within that stretch it comes nearest at 6.12 eV, where ε is 1.6 + 6.8i across c and −2.6 + 8.0i along c."]}, "run_times": {"this_property": ["r²SCAN single point with independent-particle optics (10 atoms, 294 k-points, 147-point k-mesh for the optics, 167 bands, k·p interpolation between the k-points): 82 s on 4 vCPUs (AMD EPYC)."]}}